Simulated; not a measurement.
{"formula": "C17H13BrClNO", "space_group": "P-1", "property": "orbital make-up of the electronic states", "method": {"name": "r²SCAN+rVV10, with Löwdin's projections of the states", "program": "our DFT code", "known_error": "In our tests on 61 crystals, our DFT code and VASP agreed within 0.05 eV on a centre and 1 point on a share nine times in ten, but another choice of orbitals often changes a share by 10 to 60% of itself, and typically moves a centre by 0.1 eV, or by 0.3 for an early metal's d and 0.7 for a metal's p."}, "notes": ["Our DFT code projects the states on free atoms' orbitals, made orthogonal by Löwdin's method, and our own script averages over energy, so counts and shares are approximate.", "A shell's centre is the mean energy of the middle 80% of its filled states, over all its element's atoms, and its marks are the means around their 10% and 90% points. Its count includes its share of the bonds, so a formally empty shell has one too.", "Energies are from the valence-band top, and states are counted down to −12 eV. A shell may have gaps between its marks, so its centre is a mean and needn't be a level. Weight in a distant band can pull a mark far out, and the centre too.", "The shares of the highest filled and the lowest empty state are means over any states that are degenerate with them. Those within 0.3 eV can differ, since a flatter band nearby can outweigh that state.", "The rest of the states lies in shells that aren't named, such as most elements' outer s, or in no orbital, as between the atoms.", "These states are calculated without spin–orbit coupling, which would split Br 4p.", "The remaining notes are on the crystal's structure and ground state.", "In a crystal of molecules, the gap in r²SCAN+rVV10 was typically 35 to 45% narrower than by G₀W₀ in our tests."], "caution": "Some of these results are doubtful; see the notes after them.", "values": {"filled_shells": {"C 2p": {"electrons_per_atom": 2.7, "centre_eV": -5.35, "lower_mark_eV": -9.9, "upper_mark_eV": -1.5}, "H 1s": {"electrons_per_atom": 0.6, "centre_eV": -6.57, "lower_mark_eV": -10.3, "upper_mark_eV": -3.7}, "O 2p": {"electrons_per_atom": 4.7, "centre_eV": -5.05, "lower_mark_eV": -9.3, "upper_mark_eV": -1.3}, "N 2p": {"electrons_per_atom": 4.0, "centre_eV": -5.35, "lower_mark_eV": -8.8, "upper_mark_eV": -1.5}, "Br 4p": {"electrons_per_atom": 5.0, "centre_eV": -3.01, "lower_mark_eV": -6.1, "upper_mark_eV": -1.7}, "Cl 3p": {"electrons_per_atom": 5.0, "centre_eV": -4.07, "lower_mark_eV": -7.3, "upper_mark_eV": -2.2}}, "shares_within_0.3_eV_of_the_valence_band_top_percent": {"C 2p": 78, "O 2p": 12, "Br 4p": 6, "N 2p": 1, "the rest": 1}, "shares_within_0.3_eV_of_the_conduction_band_bottom_percent": {"C 2p": 90, "H 1s": 1, "O 2p": 1, "Cl 3p": 1, "Br 4p": 1, "the rest": 7}, "shares_of_the_highest_filled_state_percent": {"C 2p": 77, "O 2p": 12, "Br 4p": 7, "N 2p": 1, "H 1s": 1, "the rest": 2}, "shares_of_the_lowest_empty_state_percent": {"C 2p": 89, "H 1s": 1, "Cl 3p": 1, "O 2p": 1, "the rest": 8}}, "structure": {"cell": {"a": 4.718, "b": 10.707, "c": 14.693, "alpha": 110.24, "beta": 97.51, "gamma": 94.37}, "sites": [["C", "2i", 0.0235, 0.1819, 0.0103], ["C", "2i", 0.0385, 0.4492, 0.1289], ["C", "2i", 0.0697, 0.2259, 0.4517], ["C", "2i", 0.0705, 0.3924, 0.3763], ["C", "2i", 0.1223, 0.6497, 0.8508], ["C", "2i", 0.1261, 0.7838, 0.9111], ["C", "2i", 0.1776, 0.6746, 0.6905], ["C", "2i", 0.1808, 0.2831, 0.9916], ["C", "2i", 0.1849, 0.8454, 0.6135], ["C", "2i", 0.1912, 0.4163, 0.0508], ["C", "2i", 0.1957, 0.3418, 0.4467], ["C", "2i", 0.2937, 0.6166, 0.7667], ["C", "2i", 0.3103, 0.7959, 0.6865], ["C", "2i", 0.3145, 0.9651, 0.6079], ["C", "2i", 0.3111, 0.0127, 0.2562], ["C", "2i", 0.4356, 0.1286, 0.2493], ["C", "2i", 0.4405, 0.9667, 0.328], ["H", "2i", 0.0149, 0.0782, 0.9628], ["H", "2i", 0.0486, 0.5543, 0.1738], ["H", "2i", 0.0447, 0.5461, 0.3422], ["H", "2i", 0.1656, 0.1872, 0.506], ["H", "2i", 0.1131, 0.958, 0.2083], ["H", "2i", 0.2498, 0.8626, 0.8966], ["H", "2i", 0.218, 1.0011, 0.5522], ["H", "2i", 0.3125, 0.495, 0.036], ["H", "2i", 0.3435, 0.427, 0.7682], ["H", "2i", 0.33, 0.163, 0.1941], ["H", "2i", 0.3929, 0.3962, 0.4956], ["H", "2i", 0.4272, 0.4534, 0.6714], ["H", "2i", 0.5169, 0.662, 0.7982], ["O", "2i", 0.2013, 0.5094, 0.3761], ["N", "2i", 0.2815, 0.4701, 0.7184], ["Br", "2i", 0.2653, 0.8053, 0.3361], ["Cl", "2i", 0.3613, 0.2415, 0.8914]], "relaxed_in": "r²SCAN+rVV10", "starting_structure": "a measured one from the Crystallography Open Database"}, "ground_state": {"method": "r²SCAN+rVV10", "program": "our DFT code", "energy_above_hull_meV_per_atom": 227, "magnetic_order": "none"}, "notes_on_the_results": {"notes": ["What a shell has below the lowest energy that is counted, as in the 2s bands of N, O and F, is left out, so its count can be short. That limit may run through a band here, so the marks and centres of H 1s may depend on it."]}, "run_times": {"this_property": ["Our DFT code, r²SCAN+rVV10 single point with density of states (68 atoms, 54 k-points, 288-point k-mesh for the density of states): 2.6 min on 16 vCPUs (AMD EPYC)."]}}